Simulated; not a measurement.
{"step": "MoCl4* → MoCl3* + Cl*", "face": "hexagonal MoSi₂(10-11)", "about": "Part of a network of reactions for the thermal atomic layer deposition of MoSi2 on itself. The slab was cut from the crystal at rev-vdW-DF2's lattice (a = 4.612, c = 6.600 Å), and is 6.8 Å thick, with its lowest 45% of atoms held and Si outermost. In rev-vdW-DF2 it had the lowest surface energy, by only 0.7%, of 24 endings of 6 low-index faces that aren't polar, each in its smallest cell, at chemical potentials midway between those of the film's equilibria with its two neighbouring solids. In rev-vdW-DF2's tests of this slab with Cl, CO and an adatom, a finer k-mesh than the energies' moved an energy of adsorption by up to 0.02 eV (1.5%), a wider cell (where the site was the same) by 0.02 eV (1.3%), and more held layers by 0.03 eV (2.0%), where the percentages are of those energies' mean size. The solid MoSi2 of a cycle's reactions is the usual form, against which this one's static energy is +0.028 eV an atom in rev-vdW-DF2. The film is taken to be this form of the crystal, though it may grow in another, or be amorphous.", "method": "Plane-wave PAW DFT in our DFT code. rev-vdW-DF2 made the structures and vibrations, from starts that learned potentials proposed, and r²SCAN+rVV10, optB88-vdW and RPBE are single points on those structures. optB88-vdW is close kin to rev-vdW-DF2, so their agreement shows little, and RPBE has no dispersion, so it binds large fragments too weakly. A star marks what is adsorbed. Each fragment is alone in its cell on a clean face, where a film that grows is crowded and rough. Energies are electronic, with no zero-point energy unless they say so. The slab is Mo18Si42, with its lowest 27 atoms held, in a cell of 1.07 nm² by 22.5 Å, with a dipole correction. Its k-mesh is 2×2 shifted for structures and 3×3 for energies, which are extrapolated from a Gaussian smearing of 0.2 eV. Each energy had a search for lower electronic states. rev-vdW-DF2's also tested for a magnet, and the other methods have spin only where it found one. Wavenumbers are with the slab held still, so by the reduced mass the stretch of a bond to one of its atoms is too low, by up to about half where that atom is much the lighter. Reactants and products are each at their lowest found, and apart, from runs that aren't among those timed here. For a metal complex that any cycle doses, a whole silane, H2, O2, O3 and N2O, that is only among the forms in which it lands from the gas. Free molecules and solids were relaxed in rev-vdW-DF2 too, in cells and meshes of their own, and each method has one cutoff for them and the slab. Atoms count as bonded within 1.22 times the sum of their covalent radii plus 0.1 Å, and hollows of different stacking aren't told apart.", "search": "The learned potential PET-MAD began 18 scans and 40 guesses with the bonds half made, and refined the lowest, which it also tried at 24 other places. Another learned potential climbed from 32 copies of the lowest tops. DFT tried 3 of the lowest paths, and a lower one may exist. Moves between sites and conformers are taken to be faster than the step. One calculator jumped between all these structures, which is the likely cause of any warning on its trajectory's energy.", "known_errors": ["Against 15 barriers of small molecules on Ru, Rh, Ir and NiAl, derived from measurements (three are those of functionals that match molecular beams, one of them RPBE), the mean absolute error was 0.41 eV (46% of the mean size) in rev-vdW-DF2, 0.50 (55%) in r²SCAN+rVV10, 0.35 (39%) in optB88-vdW and 0.16 (18%) in RPBE. On average rev-vdW-DF2 put the 7 from the gas 0.56 eV (77%) too low, the 5 splittings on the surface 0.29 eV (31%) too low and the 3 recombinations 0.28 eV (22%) too high. In rev-vdW-DF2, 29 differences between them of over 0.2 eV (0.87 on average) were 58% off, and 86% had the right sign. So rev-vdW-DF2 missed our pass mark (0.2 eV and 25%, with differences under 50% off and 85% right in sign). RPBE met it. Trends between faces are barely tested. No measured case had a halogen, a precursor or a large ligand, or was on Mo or a silicide.", "In all 26 whole reactions that were checked against tabulated enthalpies (of metal halides, carbonyls and RuO₄), all four methods put the way from the gaseous precursor to the film too far uphill, by a mean 1.6 to 1.9 eV a molecule (47% to 57% of the mean size). Their spread doesn't show this error, and how it's shared among the steps is unknown.", "A random 162 steps were searched again on PET-MAD alone, about three times as hard and from another seed. In rev-vdW-DF2 its top was over 0.1 eV lower (about 14% of a typical barrier) in 24, and that much higher in 11. Only 10 of the lower ones were converged saddles that lead to the products, and those were at most 0.5 eV lower.", "As a test of the program alone, VASP made r²SCAN+rVV10 single points on the same structures for 1099 steps of smaller fragments without spin. Its barriers differed from our DFT code's by a mean 0.004 eV (0.6% of their mean size), and by at most 0.03."], "outcome": "The top is a saddle that was converged on DFT's forces, with a negative curvature along its mode. DFT relaxations from its two sides gave the structures before and after it. Those could stop at 0.05 eV/Å, so either may be a shelf and no true minimum.", "top_above_the_reactants_eV": {"rev-vdW-DF2": 0.07, "r²SCAN+rVV10": 0.19, "optB88-vdW": 0.01, "RPBE": 0.17, "range": "0.18 eV, 164% of their mean size (0.18 eV without RPBE)"}, "top_above_the_free_molecule_eV": {"rev-vdW-DF2": -2.46, "r²SCAN+rVV10": -2.28, "optB88-vdW": -2.42, "RPBE": -0.61, "range": "1.85 eV, 95% of their mean size (0.18 eV without RPBE)", "signs": "agree"}, "reaction_energy_eV": {"rev-vdW-DF2": -1.05, "r²SCAN+rVV10": -1.05, "optB88-vdW": -1.09, "RPBE": -0.85, "range": "0.24 eV, 24% of their mean size (0.04 eV without RPBE)", "signs": "agree"}, "rates": {"about": "By transition-state theory, at kT/h over the highest in free energy of the top and the two sides, with no tunnelling, diffusion or count of equivalent paths. Where two fragments meet, a constant is per site, and is to be multiplied by both coverages. The adsorbate's atoms vibrate harmonically on a rigid slab, with imaginary modes and those under 50 cm⁻¹ raised to that, which understates the entropy of what is loosely bound.", "°C": [200, 300, 400], "forward": {"rev-vdW-DF2_zero_point_change_to_the_top_eV": -0.01, "rev-vdW-DF2_prefactor_over_the_top_at_300_°C_per_s": "2.0e+12", "log10_rate_constant_per_s": {"rev-vdW-DF2": [11.7, 11.8, 11.9], "r²SCAN+rVV10": [10.4, 10.8, 11.0], "optB88-vdW": [12.3, 12.3, 12.3], "RPBE": [10.6, 10.9, 11.1], "range": [1.9, 1.5, 1.3], "range_without_RPBE": [1.9, 1.5, 1.3]}}, "backward": {"rev-vdW-DF2_zero_point_change_to_the_top_eV": -0.01, "rev-vdW-DF2_prefactor_over_the_top_at_300_°C_per_s": "5.4e+12", "log10_rate_constant_per_s": {"rev-vdW-DF2": [0.9, 2.9, 4.4], "r²SCAN+rVV10": [-0.4, 1.9, 3.5], "optB88-vdW": [1.1, 3.1, 4.6], "RPBE": [2.0, 3.9, 5.2], "range": [2.4, 2.0, 1.7], "range_without_RPBE": [1.5, 1.2, 1.1]}}, "from_the_gas": {"about": "Of an ideal gas that is trapped at every collision, and then either leaves or takes this step, on 15 sites a nm².", "collisions_per_site_and_s_at_10_Pa": [5200.0, 4800.0, 4400.0], "log10_chance_per_collision": {"rev-vdW-DF2": [0.0, 0.0, 0.0], "r²SCAN+rVV10": [0.0, 0.0, 0.0], "optB88-vdW": [0.0, 0.0, 0.0], "RPBE": [-0.4, -1.2, -1.8], "range": [0.4, 1.2, 1.8], "range_without_RPBE": [0.0, 0.0, 0.0]}}}, "in_rev-vdW-DF2": {"apart": {"MoCl4*": "Mo to 1 Mo and 3 Si; Cl to 1 Si; Cl to 1 Mo and 1 Si", "MoCl3*": "Mo to 2 Mo and 3 Si; Cl to 1 Si; Cl to 1 Mo and 1 Si", "Cl*": "Cl to 1 Mo and 1 Si"}, "along_the_path": {"before": {"eV_against_the_top_on_the_structures_mesh": -0.09, "parting_Mo1–Cl5_Å": 2.59, "bonded": "Mo to 2 Mo and 2 Si; Cl to 1 Si (×2); Cl to 1 Mo and 1 Si"}, "top": {"eV_against_the_top_on_the_structures_mesh": 0.0, "parting_Mo1–Cl5_Å": 3.02, "bonded": "Mo to 2 Mo and 2 Si; Cl to 1 Si (×2); Cl to 1 Mo and 1 Si"}, "after": {"eV_against_the_top_on_the_structures_mesh": -0.11, "parting_Mo1–Cl5_Å": 3.66, "bonded": "Mo to 2 Mo and 2 Si; Cl to 1 Si (×2); Cl to 1 Mo and 1 Si"}}, "at_the_top": {"bonds_to_the_slab_Å": {"Mo1–Si(s)": [2.39, 2.43], "Mo1–Mo(s)": [2.71, 3.25], "Cl2–Si(s)": [2.36], "Cl3–Si(s)": [2.4], "Cl3–Mo(s)": [2.57], "Cl5–Si(s)": [2.15]}, "own_bonds_Å": {"Mo1–Cl2": 2.51, "Mo1–Cl3": 2.67, "Mo1–Cl4": 2.34}, "bader_charge_e": -1.56, "bader_charges_e": {"Mo1": 0.83, "Cl2": -0.56, "Cl3": -0.62, "Cl4": -0.49, "Cl5": -0.71}, "work_function_eV": {"clean": 5.07, "with_it": 5.56}, "d_band_centre_of_the_bonded_atoms_when_clean_eV": -0.19, "largest_move_of_a_slab_atom_Å": 0.87, "wavenumbers_cm-1": "45i 58 80 97 103 111 141 160 169 176 190 198 259 293 332", "structure_Å": "Mo1 0.00 0.00 0.93; Cl2 1.08 2.05 1.90; Cl3 -2.34 1.25 1.15; Cl4 0.46 -0.84 3.07; Cl5 -2.12 -2.02 1.67; Mo(s) -0.13 -0.89 -1.62; Mo(s) -1.47 2.03 -1.14; Si(s) 1.06 1.65 -0.43; Si(s) 1.99 -1.12 0.10; Si(s) -4.41 0.45 0.22; Si(s) -2.32 -2.13 -0.47"}}, "notes_on_the_results": {"doubts": ["MoCl4* moves an atom of the slab by 0.96 Å, so it doesn't simply lie on the face as that was cut.", "MoCl3* moves an atom of the slab by 0.91 Å, so it doesn't simply lie on the face as that was cut.", "The top moves an atom of the slab by 0.87 Å, so it doesn't simply lie on the face as that was cut."]}, "run_times": ["a search for a fragment's poses with the learned potential PET-MAD (65 atoms): 830 s on 16 vCPUs (Intel Xeon).", "a search for a step's saddles with the learned potential PET-MAD (65 atoms): 1,076 s on 16 vCPUs (AMD EPYC).", "rev-vdW-DF2 search for a saddle and its ends in our DFT code, with the learned potential PET-MAD choosing the steps (65 atoms): 1,367 s on 16 vCPUs (Intel Xeon).", "rev-vdW-DF2 relaxation of a slab in our DFT code (60 atoms): 35 s on 16 vCPUs (Intel Xeon).", "rev-vdW-DF2 single point on a slab in our DFT code, with a search for lower electronic states, 3 runs (60 to 65 atoms): 17 to 202 s each on 16 vCPUs (AMD EPYC).", "r²SCAN+rVV10 single point on a slab in our DFT code, with a search for lower electronic states, 2 runs (60 to 65 atoms): 61 to 185 s each on 16 vCPUs (AMD EPYC, Intel Xeon).", "optB88-vdW single point on a slab in our DFT code, with a search for lower electronic states, 2 runs (60 to 65 atoms): 45 to 101 s each on 16 vCPUs (AMD EPYC, Intel Xeon).", "RPBE single point on a slab in our DFT code, with a search for lower electronic states, 2 runs (60 to 65 atoms): 33 to 34 s each on 16 vCPUs (Intel Xeon).", "searches for saddles and their ends with a learned potential, and not DFT (65 atoms): 39 s on one shared H100.", "rev-vdW-DF2 force constants of an adsorbate by finite differences in our DFT code (65 atoms): 541 s on 16 vCPUs (Intel Xeon)."]}